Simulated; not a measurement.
{"property": "hyperfine couplings of a paramagnetic defect, as ESR and ENDOR would see them", "host": "β-Si₃N₄", "formula": "Si3N4", "defect": "P on a site of Si next to a vacancy of N", "symbol": "P_Si–v_N", "charge": 1, "spin_S": "1/2", "lies_on": "site 2 of N's 2 kinds (3 Si at a mean 1.74 Å in the crystal)", "method": "Every coupling is calculated by DFT, and not measured, in the plane-wave PAW program VASP 6.6.1 (a patched build), with the tensors as in Szász, Hornos, Marsman and Gali (Phys. Rev. B 88, 075202). Each is under its method's name: the screened hybrid HSE06; DD-PBE0, an unscreened hybrid with a share of 1/ε∞ = 0.248 of exact exchange (with ε∞ from r²SCAN in our DFT code); the meta-GGA r²SCAN; or the GGA PBEsol. With less exact exchange a trapped carrier tends to spread further. The cell has 168 sites, on r²SCAN's lattice from our DFT code, with the Γ point alone, a cutoff of 400 eV and the PAW files N, P_GW and Si_GW. The starting structure and the spin came from an earlier search over sites, shapes and spins, in r²SCAN and HSE06 in our DFT code. HSE06 relaxed it at that spin, aiming at forces under 0.05 eV/Å. Each method was then made self-consistent at that one structure and spin, from HSE06's orbitals. The contact term includes VASP's perturbative term for the core's polarisation at N, which VASP finds with a GGA's potential in every method. It leaves out the frozen core's polarisation at P and Si. The calculation is scalar-relativistic, with no spin–orbit coupling, and so has no g shift and no orbital term. It has no vibrations either. Nuclear spins, moments and abundances are from EasySpin's table, after Stone (IAEA INDC(NDS)-0658 and 0650).", "lab_check": "For nuclei other than transition-metal guests' own, the method passed its check against 73 measured couplings of 45 centres: HSE06's median error in a coupling's size was 7%, with 65 within 30%. DD-PBE0's was 7%, r²SCAN's 10% and PBEsol's 19%. HSE06's median error in 16 measured quadrupole couplings' sizes was 8%, and 58 of 71 centres had the point group of their source's model. Signs weren't checked, and many of the measured values were read from abstracts or from others' tables. Another 8 measured centres have no finished calculation.", "known_error": "In tests in HSE06 on a few centres, the largest coupling of the atom with the most spin changed by up to 7% in a cell twice as large (5 centres, in SiC, AlN, Si₃N₄ and HfO₂), by up to 3% with a higher cutoff and finer grids (9 centres), and by under 1% when relaxed further (10). In the first two of those tests, weaker couplings changed by up to 11% and 6%. All of those were at the Γ point. For five more centres in smaller cells of InGaZnO₄, In₂O₃ and ZnO, three of them at a mean-value point, the higher cutoff and finer grids changed none by over 4%. In narrower gaps the spin reaches further, and the errors are larger: for Se⁺ in Si, in PBEsol, 512 sites on a mesh changed the nearest Si's coupling by about 20%, and a weaker one by over a factor of two. Each PAW file was tested on a few small radicals or free ions, against all-electron X2C in PySCF in the same functional, with the coupling's operator by our own code. Each isotope below has VASP's error in a for the worst test with s-like spin, and for the worst with pure p or d spin, whose a comes from polarisation alone, where there was such a test. Those errors are percentages of the all-electron HSE06 value, and a positive one lies on the side away from zero. With p or d spin, much of r²SCAN's and PBEsol's difference from HSE06 in a is this error in the core's treatment, so b and the atoms' spins compare the functionals more fairly. The field gradients weren't tested in that way. Quadrupole couplings of B, Zn, Ga, Ge and In may be somewhat off. Searching 61 defects again, with three times the random moves, found a lower state at 7 of their 183 stable charges (4%).", "definitions": "Couplings are for H = S·A·I, with the state's whole spin S, and include the sign of the isotope's magnetic moment. The isotropic part a is the contact term. The axial part b is half of the dipolar principal value of largest size, so an axial tensor has a + 2b along its axis and a − b across it. At g = 2, 28.0 MHz splits a line by 1 mT. Vzz is the electric field gradient's principal value of largest size, and η is |Vxx − Vyy|/|Vzz|. In the methods other than HSE06, b and Vzz are from the principal values whose axes lie nearest to HSE06's. An atom's spin is the net spin, in electrons, of all the space that is nearer to it than to any other atom, so a vacancy's is shared among its neighbours. The parts by angular momentum are those within its PAW sphere, which misses much of a diffuse orbital and can take in some of a neighbour's. Places are in Å from the defect's middle. They and the axes are in the Cartesian frame of the primitive cell below. A small v is a vacancy.", "notes": ["In the search this charge was never the lowest, at any Fermi level in the gap, so it would be seen only out of equilibrium, as after light or irradiation."], "structure_in_HSE06": {"in_words": "One P lies on a 4-fold site of Si, with 3 N at 1.68 Å. A 3-fold site of N is empty, 1.79 Å from the P.", "atoms_as_element_x_y_z_spin": ["P 0.02 -0.49 0.75 0.28", "N 1.35 -1.50 0.77 0.07", "Si 0.02 -0.34 -2.21 0.19", "N -0.01 0.42 2.17 0.04", "N -1.35 -1.47 0.74 0.04", "Si -0.20 2.16 -0.85 0.14"]}, "spin_on_all_atoms_by_element": {"HSE06": {"N": 0.34, "P": 0.28, "Si": 0.38}, "DD-PBE0": {"N": 0.33, "P": 0.29, "Si": 0.38}, "r²SCAN": {"N": 0.34, "P": 0.28, "Si": 0.38}, "PBEsol": {"N": 0.37, "P": 0.26, "Si": 0.37}}, "isotopes": {"³¹P": {"I": "1/2", "γ/2π_MHz/T": 17.251, "natural_abundance_percent": 100.0, "tests_on_radicals": {"with s-like spin": {"all_electron_a_in_HSE06_MHz": 1159, "VASP's_error_percent": {"HSE06": 2, "r²SCAN": -4, "PBEsol": 3}}, "with pure p spin": {"all_electron_a_in_HSE06_MHz": 131, "VASP's_error_percent": {"HSE06": 14, "r²SCAN": -21, "PBEsol": 31}}, "VASP's_error_in_b_in_HSE06_percent": -1}}, "²⁹Si": {"I": "1/2", "γ/2π_MHz/T": -8.465, "natural_abundance_percent": 4.6832, "tests_on_radicals": {"with s-like spin": {"all_electron_a_in_HSE06_MHz": -416, "VASP's_error_percent": {"HSE06": 1, "r²SCAN": -5, "PBEsol": 2}}, "with pure p spin": {"all_electron_a_in_HSE06_MHz": -145, "VASP's_error_percent": {"HSE06": 3, "r²SCAN": -15, "PBEsol": 8}}, "VASP's_error_in_b_in_HSE06_percent": -1}}, "¹⁴N": {"I": "1", "γ/2π_MHz/T": 3.078, "Q_barn": 0.02044, "natural_abundance_percent": 99.632, "tests_on_radicals": {"with s-like spin": {"all_electron_a_in_HSE06_MHz": 127, "VASP's_error_percent": {"HSE06": 2, "r²SCAN": 13, "PBEsol": 5}}, "with pure p spin": {"all_electron_a_in_HSE06_MHz": 26.2, "VASP's_error_percent": {"HSE06": 6, "r²SCAN": 67, "PBEsol": 22}}, "VASP's_error_in_b_in_HSE06_percent": 3}}}, "about_the_shells": "No symmetry was imposed on the runs. The approximate point group has those of the crystal's operations that keep the nearby atoms within 0.07 Å (0.2 Å in a flexible network, if its bonds match), and the main spins and their couplings within 15%, in HSE06 or on a mesh if one was run. Spins and tensors are averaged over it, since the supercell and its k-point often have less symmetry than the defect. Where they split like nuclei by more than that, the group found is too low. A shell is the nuclei of one element that lie about as far from the defect's middle and whose principal values match within about 5% of the largest, by symmetry or by chance. Its values are their mean, and its place, neighbours and axis are those of one of them. Only the defect's own atoms, those with the most spin and the most strongly coupled are given, and none that lies nearly as close to the defect's image in the next cell. The values are for one frozen structure, whose spin can be gathered on fewer atoms than ESR finds. A real centre that hops or tunnels between like distortions shows their average, and one on another of the host's sites may differ.", "approximate_point_group": "C1", "shells": [{"nucleus": "³¹P", "count": 1, "role": "the defect's own and the one with the most spin in HSE06", "place_Å": "0.02 -0.49 0.75", "neighbours": "3 N at 1.68 Å", "spin_on_each_atom": {"HSE06": 0.285, "DD-PBE0": 0.285, "r²SCAN": 0.284, "PBEsol": 0.263}, "spin_in_its_sphere_in_HSE06": {"s": 0.077, "p": 0.154, "d": 0.004}, "isotropic_a_MHz": {"HSE06": 1671, "DD-PBE0": 1674, "r²SCAN": 1702, "PBEsol": 1516}, "axial_b_MHz": {"HSE06": 113, "DD-PBE0": 113, "r²SCAN": 109, "PBEsol": 96.3}, "principal_values_in_HSE06_MHz": [1896, 1560, 1556], "axis_of_b_in_HSE06": "-0.01 -0.64 0.77"}, {"nucleus": "²⁹Si", "count": 1, "place_Å": "0.02 -0.34 -2.21", "from_the_nearest_atom_with_the_most_spin_Å": 2.96, "neighbours": "3 N at 1.73 to 1.75 Å", "spin_on_each_atom": {"HSE06": 0.194, "DD-PBE0": 0.194, "r²SCAN": 0.193, "PBEsol": 0.179}, "spin_in_its_sphere_in_HSE06": {"s": 0.027, "p": 0.052, "d": 0.011}, "isotropic_a_MHz": {"HSE06": -240, "DD-PBE0": -241, "r²SCAN": -258, "PBEsol": -233}, "axial_b_MHz": {"HSE06": -19.6, "DD-PBE0": -19.7, "r²SCAN": -19.7, "PBEsol": -17.3}, "principal_values_in_HSE06_MHz": [-279, -222, -219], "axis_of_b_in_HSE06": "0.01 0.80 0.59"}, {"nucleus": "²⁹Si", "count": 1, "place_Å": "-0.20 2.16 -0.85", "from_the_nearest_atom_with_the_most_spin_Å": 3.1, "neighbours": "3 N at 1.72 to 1.75 Å", "spin_on_each_atom": {"HSE06": 0.142, "DD-PBE0": 0.142, "r²SCAN": 0.137, "PBEsol": 0.136}, "spin_in_its_sphere_in_HSE06": {"s": 0.015, "p": 0.035, "d": 0.01}, "isotropic_a_MHz": {"HSE06": -130, "DD-PBE0": -130, "r²SCAN": -139, "PBEsol": -138}, "axial_b_MHz": {"HSE06": -13.8, "DD-PBE0": -13.9, "r²SCAN": -13.5, "PBEsol": -12.8}, "principal_values_in_HSE06_MHz": [-158, -117, -115], "axis_of_b_in_HSE06": "-0.15 0.95 0.28"}, {"nucleus": "²⁹Si", "count": 1, "place_Å": "0.02 -0.51 3.66", "from_the_nearest_atom_with_the_most_spin_Å": 2.91, "neighbours": "4 N at 1.72 to 1.75 Å", "spin_on_each_atom": {"HSE06": 0.01, "DD-PBE0": 0.01, "r²SCAN": 0.011, "PBEsol": 0.011}, "spin_in_its_sphere_in_HSE06": {"s": 0.002, "p": 0.005, "d": 0.002}, "isotropic_a_MHz": {"HSE06": -22.2, "DD-PBE0": -22.3, "r²SCAN": -24.0, "PBEsol": -23.4}, "axial_b_MHz": {"HSE06": -1.99, "DD-PBE0": -2.0, "r²SCAN": -2.03, "PBEsol": -1.9}, "principal_values_in_HSE06_MHz": [-26.2, -20.3, -20.2], "axis_of_b_in_HSE06": "-0.05 0.74 -0.67"}, {"nucleus": "¹⁴N", "count": 1, "place_Å": "-1.06 2.66 -2.25", "from_the_nearest_atom_with_the_most_spin_Å": 4.48, "neighbours": "3 Si at 1.72 to 1.74 Å", "spin_on_each_atom": {"HSE06": 0.062, "DD-PBE0": 0.062, "r²SCAN": 0.063, "PBEsol": 0.063}, "spin_in_its_sphere_in_HSE06": {"s": 0.005, "p": 0.04}, "isotropic_a_MHz": {"HSE06": 14.0, "DD-PBE0": 14.0, "r²SCAN": 15.8, "PBEsol": 12.3}, "core's_part_of_a_in_HSE06_MHz": -2.95, "axial_b_MHz": {"HSE06": 3.25, "DD-PBE0": 3.24, "r²SCAN": 3.35, "PBEsol": 3.1}, "principal_values_in_HSE06_MHz": [20.5, 10.8, 10.7], "axis_of_b_in_HSE06": "-0.13 0.92 -0.38", "quadrupole_coupling_eQVzz/h_MHz": {"HSE06": -2.13, "DD-PBE0": -2.14, "r²SCAN": -2.05, "PBEsol": -1.94}, "η_in_HSE06": 0.15}, {"nucleus": "¹⁴N", "count": 1, "place_Å": "-0.01 0.42 2.17", "from_the_nearest_atom_with_the_most_spin_Å": 1.68, "neighbours": "1 P at 1.68 Å and 2 Si at 1.75 to 1.77 Å", "spin_on_each_atom": {"HSE06": 0.044, "DD-PBE0": 0.044, "r²SCAN": 0.044, "PBEsol": 0.044}, "spin_in_its_sphere_in_HSE06": {"s": 0.005, "p": 0.026}, "isotropic_a_MHz": {"HSE06": 15.4, "DD-PBE0": 15.4, "r²SCAN": 17.3, "PBEsol": 14.4}, "core's_part_of_a_in_HSE06_MHz": -1.81, "axial_b_MHz": {"HSE06": 2.37, "DD-PBE0": 2.37, "r²SCAN": 2.42, "PBEsol": 2.25}, "principal_values_in_HSE06_MHz": [20.1, 13.2, 12.8], "axis_of_b_in_HSE06": "-0.19 -0.01 0.98", "quadrupole_coupling_eQVzz/h_MHz": {"HSE06": -3.04, "DD-PBE0": -3.05, "r²SCAN": -2.99, "PBEsol": -2.83}, "η_in_HSE06": 0.66}, {"nucleus": "¹⁴N", "count": 1, "place_Å": "1.35 -1.50 0.77", "from_the_nearest_atom_with_the_most_spin_Å": 1.68, "neighbours": "1 P at 1.68 Å and 2 Si at 1.76 to 1.77 Å", "spin_on_each_atom": {"HSE06": 0.071, "DD-PBE0": 0.071, "r²SCAN": 0.073, "PBEsol": 0.077}, "spin_in_its_sphere_in_HSE06": {"s": 0.005, "p": 0.049}, "isotropic_a_MHz": {"HSE06": 11.4, "DD-PBE0": 11.4, "r²SCAN": 13.2, "PBEsol": 10.1}, "core's_part_of_a_in_HSE06_MHz": -3.79, "axial_b_MHz": {"HSE06": 4.1, "DD-PBE0": 4.09, "r²SCAN": 4.24, "PBEsol": 4.21}, "principal_values_in_HSE06_MHz": [19.6, 7.39, 7.27], "axis_of_b_in_HSE06": "0.39 -0.48 0.79", "quadrupole_coupling_eQVzz/h_MHz": {"HSE06": -2.87, "DD-PBE0": -2.88, "r²SCAN": -2.82, "PBEsol": -2.58}, "η_in_HSE06": 0.7}, {"nucleus": "²⁹Si", "count": 1, "place_Å": "0.01 -0.46 -5.14", "from_the_nearest_atom_with_the_most_spin_Å": 5.89, "neighbours": "4 N at 1.73 Å", "spin_on_each_atom": {"HSE06": 0.008, "DD-PBE0": 0.008, "r²SCAN": 0.008, "PBEsol": 0.008}, "spin_in_its_sphere_in_HSE06": {"s": 0.002, "p": 0.004, "d": 0.001}, "isotropic_a_MHz": {"HSE06": -16.2, "DD-PBE0": -16.2, "r²SCAN": -17.7, "PBEsol": -16.1}, "axial_b_MHz": {"HSE06": -1.57, "DD-PBE0": -1.58, "r²SCAN": -1.64, "PBEsol": -1.48}, "principal_values_in_HSE06_MHz": [-19.3, -14.6, -14.6], "axis_of_b_in_HSE06": "-0.10 0.76 0.64"}], "agreement_between_methods": {"about": "Each is against HSE06. The overlap is 1 − Σ|s − s′|/Σ(|s| + |s′|) over all atoms, and is 1 where their spins are the same. The counts and the mean are over the shells above that have a principal value of 5 MHz or more in HSE06, and the mean is of the changes' sizes, in the principal value whose axis lies nearest to that of HSE06's largest. DD-PBE0 has nearly HSE06's share of exact exchange in this host, so their agreement is little test.", "DD-PBE0": {"overlap_of_the_atoms'_spins": 1.0, "shells_with_the_same_sign_of_a": "8 of 8", "same_strongest_shell": true, "mean_change_in_the_largest_principal_value_percent": 0}, "r²SCAN": {"overlap_of_the_atoms'_spins": 0.99, "shells_with_the_same_sign_of_a": "8 of 8", "same_strongest_shell": true, "mean_change_in_the_largest_principal_value_percent": 7}, "PBEsol": {"overlap_of_the_atoms'_spins": 0.96, "shells_with_the_same_sign_of_a": "8 of 8", "same_strongest_shell": true, "mean_change_in_the_largest_principal_value_percent": 5}}, "host_crystal": {"space_group": "P6_3/m", "primitive_cell_Å": ["0.0000 0.0000 -2.9061", "3.8027 -6.5865 0.0000", "-7.6055 0.0000 0.0000"], "supercell_matrix": [[0, 2, 1], [0, 1, -1], [-4, -1, 0]], "nearest_image_Å": 13.2}, "run_times": ["a rough start in PBEsol or PBEsol+U, an HSE06 relaxation, and the couplings in HSE06 and then in the three other methods, in VASP (167 atoms): 2,187 s on 16 vCPUs (Intel Xeon)."]}